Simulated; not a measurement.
{"formula": "Rh4AuGa3", "space_group": "P4/mmm", "property": "plasma frequency and Fermi velocity", "method": {"name": "r²SCAN", "program": "The DFT code and BoltzTraP2 26.3.1", "known_error": "In our tests on 28 metals, its plasma frequencies missed the measured ones by 13% in the median and were mostly too high, most of all in the magnets Fe and FeSn, at 1.7 and 2.6 times the measured."}, "notes": ["BoltzTraP2 interpolated the bands from 1086 irreducible k-points. The sums over the Fermi surface are at 300 K, without spin–orbit coupling. The plasma frequency is Drude's, unscreened. All electrons are taken to have one mean free path λ, which isn't calculated. Correlations that make electrons heavier are left out."], "values": {"plasma_frequency_eV": 4.38, "rms_fermi_velocity_1e5_m_per_s": 5.08, "resistivity_times_mean_free_path_1e-16_ohm_m2": 15.1, "lowest_plasma_frequency_eV": 4.33, "highest_plasma_frequency_eV": 4.4, "resistivity_times_mean_free_path_along_best_axis_1e-16_ohm_m2": 14.8, "resistivity_times_mean_free_path_along_worst_axis_1e-16_ohm_m2": 15.7}, "structure": {"cell": {"a": 4.244, "c": 6.288}, "sites": [["Rh", "4i", 0, 0.5, 0.2677], ["Au", "1a", 0, 0, 0], ["Ga", "1b", 0, 0, 0.5], ["Ga", "1c", 0.5, 0.5, 0], ["Ga", "1d", 0.5, 0.5, 0.5]], "relaxed_in": "r²SCAN", "starting_structure": "a calculated one from the Alexandria database"}, "ground_state": {"method": "r²SCAN", "program": "dft", "energy_above_hull_meV_per_atom": 50, "magnetic_order": "none"}, "notes_on_the_results": {"notes": ["The plasma frequency is 4.40 eV in the ab plane and 4.33 along c, with a root mean square of 4.38. On their own k-mesh, these sums have 0.40 states per eV and atom at the Fermi level.", "The resistivity times λ is 14.8 × 10⁻¹⁶ Ω m² in the ab plane and 15.7 along c, with a harmonic mean of 15.1."]}, "run_times": {"this_property": ["r²SCAN single point with band energies, 2 runs (8 atoms, 392 k-points): 13 s (bands at 75 k-points) and 17 s (bands at 168 k-points) on 4 vCPUs (AMD EPYC).", "r²SCAN single point with band energies, 5 runs (8 atoms, 392 k-points): from 9 s (bands at 432 k-points) to 18 s (bands at 1,086 k-points) on 16 vCPUs (AMD EPYC), summing to 63 s.", "BoltzTraP2, band interpolation and Boltzmann transport, 4 runs (8 atoms, 7 bands): from 7 s (75 irreducible k-points) to 16 s (1,086 irreducible k-points) on 4 vCPUs (AMD EPYC), summing to 38 s.", "Together these used 21 vCPU-minutes."]}}